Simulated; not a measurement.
{"material": "amorphous SiO₂/largely crystalline HfO₂ with an oxide layer of 75% Ca and 25% Sr", "family": "dipole layers between amorphous silica and largely crystalline hafnia", "design": {"dopant": "Sr", "codopant": "Ca", "share": 75}, "added_cations_1e14_per_cm2": {"Ca": 5.44, "Sr": 1.81}, "method": "Learned potentials made this structure. NEP89 quenched the two films, and PET-MAD relaxed them, and then, with every mass set to 25 u, melted the middle of the stack at 5000 K, held it at 3200 K for 4.5 ps, cooled it to 1400 K in 9 ps and then to 100 K, and relaxed it. r²SCAN at 500 eV (PAW, Γ point, dipole correction) then relaxed it for up to 12 steps, towards 0.12 eV/Å. Atoms tagged 0 stayed where the potentials put them, and those tagged 2 moved as one body. The undoped stacks' and crystalline oxides' values were calculated beforehand in the DFT code, with the same PAW files. A threshold shift is the vacuum step of a blank, which is the same stack with a layer of HfO₂, less this stack's.", "check_against_measurements": "This method missed its check: for six elements, differences between mean shifts were 0.32 V off, where 0.25 was allowed and predicting no change gives 0.44. That supports a large change's direction, and not its size. The other quantities are unchecked. No measured shift was compared for Ca. Measured with Sr alone, in other stacks: the most negative of five caps of unknown dose (Kirsch et al., Applied Physics Letters, 2008), whose shifts were 0.25 to 0.6 V in size (Sivasubramani et al., VLSI Symposium 2007).", "limits": "There is no silicon channel, gate metal or fixed charge, and the layer was put at the interface by hand. The potentials have no explicit long-range electrostatics. PET-MAD's energies favour large dipoles more than r²SCAN's do, so it probably exaggerates differences between layers. The slab's free faces can set its gap. The melt's height is fixed by an assumed volume for each oxide, which the added thickness mostly repeats.", "note": "This is one small glass. Its step scatters from glass to glass by 0.6 to 1.2 V, depending on the layer, so only the mean of many is a prediction. A state's shares are as the DFT code divides it among the atoms, and another division would give other shares.", "zero_of_the_shifts": "The blank only adds HfO₂ to HfO₂, which should shift nothing, yet its vacuum step lies 0.26 ± 0.05 V from that of the stack with no layer, for an unknown cause. So the zero of these shifts is unsure by about that much, and those from the blank were mostly more negative than the measured ones.", "threshold_shift_of_all_cells_V": {"mean": -0.994, "standard_error": 0.088, "cells": 128, "mean_from_the_stack_with_no_layer": -0.729}, "r2SCAN": {"vacuum_step_hafnia_less_silica_eV": -0.42, "slab_gap_eV": 4.129, "highest_filled_state_shares": {"O": 0.95, "Si": 0.0, "Hf": 0.04, "Ca": 0.01, "Sr": 0.0}, "lowest_empty_state_shares": {"O": 0.69, "Si": 0.21, "Hf": 0.02, "Ca": 0.04, "Sr": 0.04}, "threshold_shift_V": -0.579, "largest_force_left_eV_per_angstrom": 0.062, "dopants": {"Ca": {"effective_coordination_number": 5.12, "oxygen_bond_angstrom": 2.368, "share_of_its_oxygens_on_Si": 0.42, "share_of_its_oxygens_on_Hf": 0.74}, "Sr": {"effective_coordination_number": 5.79, "oxygen_bond_angstrom": 2.553, "share_of_its_oxygens_on_Si": 0.64, "share_of_its_oxygens_on_Hf": 0.5}}, "Si_O_Si_bridges": 42, "oxygens_on_one_Si": 13, "O_O_bonds": 0}, "structure_from_the_learned_potentials": {"cell_angstrom": [10.5, 10.5, 29.0], "elements": "O O Si Si Si Si O Si O O O Si O O O O O O O O Si Si Si Si O O O O O O O Si O O O O O O Si O Si O O O Si Si Si Si O O Si Si Si O O O Si O O O O O O Si Si Si O O O O O O Hf O O O Hf O Hf O O Hf Hf O Hf O O O O Hf O Hf Hf O O O O O O O O O O O O O O O O Hf O O Hf Hf O Hf O O O O Hf Hf Hf O Hf Hf Hf Hf O O O O O O Hf O O O O Hf Hf O O Hf Ca O Ca O Sr Ca O O O Ca Sr O O Ca O Ca", "tags": "0100001111100111010100100100001000100110110110111110111110110001001100001121112222212221222111221122212121111112122221121212122112112221121121211111111111111111", "positions_angstrom": [[1.488, 1.186, 7.205], [3.457, 1.5, 9.981], [5.208, 3.607, 6.549], [2.001, 6.512, 8.77], [0.108, 1.765, 7.899], [2.524, 10.424, 6.979], [10.353, 2.669, 13.666], [9.201, 1.859, 12.933], [2.097, 3.113, 11.355], [4.682, 9.746, 10.583], [8.699, 2.59, 11.51], [10.142, 4.735, 8.199], [2.964, 9.984, 8.498], [8.859, 7.458, 12.993], [5.555, 7.588, 11.739], [7.451, 5.7, 17.585], [0.076, 7.246, 5.405], [9.169, 7.774, 18.618], [6.92, 10.474, 6.417], [5.301, 5.194, 12.829], [5.449, 0.636, 6.751], [6.545, 5.991, 6.69], [4.673, 6.206, 11.768], [3.738, 6.014, 6.414], [5.057, 3.62, 8.165], [5.544, 9.966, 13.083], [7.717, 6.801, 5.934], [5.443, 2.107, 6.072], [2.614, 6.814, 5.581], [1.752, 9.341, 6.047], [0.991, 8.634, 12.178], [5.653, 4.68, 9.228], [9.348, 0.839, 7.39], [1.266, 7.563, 7.773], [7.262, 9.541, 11.202], [9.539, 5.99, 7.378], [3.376, 6.123, 7.999], [2.108, 7.19, 10.221], [8.234, 3.932, 10.712], [9.103, 8.836, 6.52], [5.734, 9.188, 11.662], [0.605, 1.855, 9.449], [10.342, 3.314, 7.419], [9.767, 0.265, 12.679], [4.819, 0.005, 14.555], [9.23, 7.217, 6.334], [1.886, 1.806, 10.483], [8.781, 5.027, 16.858], [4.662, 5.401, 10.315], [9.145, 4.334, 9.442], [0.305, 10.009, 11.65], [4.172, 0.146, 9.376], [1.553, 7.092, 11.838], [6.685, 3.805, 10.191], [8.541, 7.432, 10.338], [0.161, 6.181, 11.396], [9.096, 6.605, 11.631], [7.96, 9.428, 8.614], [1.544, 0.484, 11.365], [9.844, 9.704, 10.371], [6.523, 4.466, 6.123], [3.907, 4.44, 5.986], [3.986, 0.092, 6.231], [8.393, 9.034, 10.112], [1.427, 7.761, 6.157], [8.323, 10.082, 7.188], [4.234, 9.132, 15.194], [3.166, 6.62, 12.302], [5.176, 6.732, 6.223], [1.083, 5.178, 8.81], [6.45, 5.825, 8.341], [5.37, 0.556, 8.371], [0.504, 0.949, 19.429], [6.38, 8.296, 19.595], [7.4, 4.1, 21.773], [2.951, 4.092, 14.21], [7.356, 9.94, 18.957], [9.503, 8.98, 15.508], [7.4, 7.88, 23.151], [0.405, 6.634, 21.57], [3.9, 4.105, 21.782], [5.65, 5.216, 22.056], [3.898, 7.883, 23.157], [3.987, 9.566, 18.113], [5.65, 10.472, 22.064], [0.4, 4.104, 21.782], [9.15, 1.334, 23.544], [5.734, 0.38, 19.838], [2.149, 1.339, 23.552], [3.9, 2.635, 23.175], [5.65, 1.336, 23.542], [0.171, 6.394, 19.45], [7.331, 6.621, 19.474], [1.743, 5.175, 19.709], [2.15, 9.032, 23.588], [2.15, 3.784, 23.595], [3.874, 1.31, 14.292], [3.302, 4.397, 17.268], [9.146, 3.78, 23.593], [0.403, 9.358, 21.772], [3.892, 1.386, 21.589], [4.374, 1.627, 17.19], [2.148, 6.589, 23.535], [2.298, 2.199, 19.094], [7.398, 1.382, 21.587], [8.977, 5.354, 20.009], [5.261, 6.476, 15.854], [5.838, 5.381, 19.833], [4.45, 6.89, 18.154], [6.377, 2.164, 16.72], [2.234, 10.38, 19.983], [3.888, 6.634, 21.571], [1.463, 3.745, 18.206], [0.402, 7.882, 23.156], [5.652, 9.028, 23.584], [2.15, 10.478, 22.069], [7.4, 9.354, 21.765], [5.425, 3.716, 15.728], [1.289, 7.889, 18.798], [3.898, 9.359, 21.772], [3.362, 2.898, 15.736], [0.4, 2.635, 23.176], [3.902, 0.818, 19.029], [9.151, 6.584, 23.524], [5.19, 5.085, 17.63], [9.15, 5.215, 22.056], [2.15, 5.222, 22.06], [5.099, 8.356, 16.916], [10.232, 5.177, 17.669], [5.653, 3.781, 23.594], [6.058, 3.316, 18.317], [10.246, 2.668, 18.778], [5.648, 6.587, 23.522], [0.402, 1.386, 21.589], [7.4, 2.633, 23.172], [1.163, 6.548, 13.516], [9.16, 0.044, 19.917], [9.149, 9.025, 23.582], [1.064, 7.448, 16.067], [0.071, 8.643, 17.37], [9.151, 10.472, 22.065], [0.409, 0.052, 17.631], [7.398, 6.628, 21.568], [10.148, 7.281, 14.653], [1.08, 4.254, 12.926], [8.273, 3.538, 16.465], [3.077, 6.367, 14.854], [8.969, 5.852, 15.43], [9.869, 1.725, 16.056], [6.674, 5.286, 14.571], [8.026, 1.579, 13.975], [7.707, 1.146, 17.839], [1.482, 2.789, 16.396], [7.879, 2.86, 19.575], [4.313, 2.951, 12.402], [6.898, 9.066, 17.177], [6.111, 0.5, 15.39], [7.822, 9.887, 14.2], [8.301, 5.177, 11.785], [3.403, 8.027, 19.706]]}, "structure_after_r2SCAN": {"cell_angstrom": [10.5, 10.5, 29.0], "elements": "O O Si Si Si Si O Si O O O Si O O O O O O O O Si Si Si Si O O O O O O O Si O O O O O O Si O Si O O O Si Si Si Si O O Si Si Si O O O Si O O O O O O Si Si Si O O O O O O Hf O O O Hf O Hf O O Hf Hf O Hf O O O O Hf O Hf Hf O O O O O O O O O O O O O O O O Hf O O Hf Hf O Hf O O O O Hf Hf Hf O Hf Hf Hf Hf O O O O O O Hf O O O O Hf Hf O O Hf Ca O Ca O Sr Ca O O O Ca Sr O O Ca O Ca", "tags": "0100001111100111010100100100001000100110110110111110111110110001001100001121112222212221222111221122212121111112122221121212122112112221121121211111111111111111", "positions_angstrom": [[1.488, 1.186, 7.205], [3.438, 1.477, 9.992], [5.208, 3.607, 6.549], [2.001, 6.512, 8.77], [0.108, 1.765, 7.899], [2.524, 10.424, 6.979], [10.347, 2.528, 13.517], [9.117, 1.748, 12.915], [2.083, 3.079, 11.351], [4.73, 9.739, 10.546], [8.535, 2.512, 11.53], [10.142, 4.735, 8.199], [2.964, 9.984, 8.498], [8.86, 7.445, 12.918], [5.793, 7.551, 11.427], [7.91, 5.631, 17.21], [0.076, 7.246, 5.405], [9.572, 7.731, 18.299], [6.92, 10.474, 6.417], [5.422, 5.292, 12.718], [5.449, 0.636, 6.751], [6.545, 5.991, 6.69], [4.793, 6.288, 11.656], [3.738, 6.014, 6.414], [5.057, 3.62, 8.165], [5.67, 9.799, 12.985], [7.717, 6.801, 5.934], [5.443, 2.107, 6.072], [2.614, 6.814, 5.581], [1.752, 9.341, 6.047], [0.982, 8.571, 12.329], [5.653, 4.68, 9.228], [9.348, 0.839, 7.39], [1.266, 7.563, 7.773], [7.363, 9.601, 11.106], [9.539, 5.99, 7.378], [3.376, 6.123, 7.999], [2.142, 7.22, 10.188], [8.232, 3.89, 10.709], [9.103, 8.836, 6.52], [5.864, 9.154, 11.529], [0.585, 1.82, 9.456], [10.342, 3.314, 7.419], [9.676, 0.173, 12.612], [4.88, -0.194, 14.387], [9.23, 7.217, 6.334], [1.861, 1.762, 10.507], [9.228, 4.958, 16.474], [4.619, 5.365, 10.275], [9.147, 4.287, 9.438], [0.296, 9.933, 11.673], [4.172, 0.146, 9.376], [1.657, 7.061, 11.787], [6.676, 3.811, 10.191], [8.498, 7.368, 10.255], [0.176, 6.278, 11.301], [9.112, 6.597, 11.56], [7.96, 9.428, 8.614], [1.523, 0.417, 11.368], [9.954, 9.534, 10.34], [6.523, 4.466, 6.123], [3.907, 4.44, 5.986], [3.986, 0.092, 6.231], [8.453, 8.98, 10.071], [1.427, 7.761, 6.157], [8.323, 10.082, 7.188], [4.355, 8.883, 14.996], [3.377, 6.898, 12.179], [5.176, 6.732, 6.223], [1.083, 5.178, 8.81], [6.45, 5.825, 8.341], [5.37, 0.556, 8.371], [0.953, 0.879, 19.069], [6.748, 8.178, 18.977], [7.829, 3.99, 21.366], [3.27, 4.033, 13.962], [7.809, 9.838, 18.481], [9.921, 9.022, 15.269], [7.83, 7.77, 22.744], [0.834, 6.524, 21.163], [4.329, 3.995, 21.375], [6.08, 5.106, 21.649], [4.327, 7.773, 22.75], [4.451, 9.514, 17.788], [6.08, 10.362, 21.657], [0.829, 3.994, 21.375], [9.579, 1.225, 23.137], [6.218, 0.286, 19.423], [2.578, 1.229, 23.145], [4.329, 2.525, 22.768], [6.079, 1.227, 23.135], [0.603, 6.307, 19.069], [7.789, 6.524, 19.076], [2.161, 5.086, 19.348], [2.579, 8.922, 23.181], [2.579, 3.674, 23.188], [3.983, 1.132, 14.075], [3.7, 4.305, 16.947], [9.576, 3.67, 23.186], [0.832, 9.248, 21.365], [4.322, 1.276, 21.182], [4.734, 1.633, 16.9], [2.578, 6.479, 23.128], [2.692, 2.131, 18.752], [7.828, 1.272, 21.18], [9.416, 5.25, 19.61], [5.742, 6.39, 15.569], [6.273, 5.284, 19.391], [4.74, 6.77, 17.777], [6.786, 2.071, 16.201], [2.664, 10.289, 19.599], [4.317, 6.524, 21.164], [1.854, 3.668, 17.857], [0.831, 7.772, 22.75], [6.081, 8.918, 23.176], [2.579, 10.368, 21.662], [7.829, 9.244, 21.358], [5.79, 3.601, 15.271], [1.715, 7.804, 18.447], [4.327, 9.249, 21.365], [3.712, 2.8, 15.454], [0.829, 2.525, 22.769], [4.345, 0.764, 18.688], [9.58, 6.475, 23.117], [5.592, 4.996, 17.27], [9.579, 5.105, 21.649], [2.579, 5.112, 21.654], [5.518, 8.242, 16.648], [10.675, 5.105, 17.296], [6.082, 3.671, 23.187], [6.529, 3.214, 17.832], [10.639, 2.562, 18.386], [6.077, 6.478, 23.115], [0.831, 1.277, 21.182], [7.829, 2.523, 22.765], [1.436, 6.328, 13.315], [9.574, -0.042, 19.49], [9.578, 8.915, 23.175], [1.428, 7.411, 15.718], [0.507, 8.599, 17.057], [9.581, 10.362, 21.658], [0.941, -0.024, 17.284], [7.827, 6.518, 21.161], [10.492, 7.355, 14.329], [1.223, 4.081, 13.109], [8.718, 3.48, 16.081], [3.474, 6.371, 14.634], [9.432, 5.812, 15.073], [10.236, 1.566, 15.846], [7.082, 5.255, 14.203], [8.029, 1.491, 14.074], [8.119, 0.992, 17.323], [1.808, 2.765, 16.026], [8.276, 2.734, 19.132], [4.451, 3.011, 12.16], [7.39, 8.934, 16.643], [6.134, 0.262, 15.287], [7.922, 9.668, 14.403], [8.357, 5.136, 11.774], [3.794, 7.954, 19.342]]}, "run_times": ["melt and quench of 2 cells with the learned potential PET-MAD, 64 runs (160 atoms): 1,913 to 5,039 s each on 4 vCPUs (AMD EPYC, Intel Xeon).", "r²SCAN relaxation, 128 runs (160 atoms): 140 to 830 s each on 16 vCPUs (AMD EPYC, Intel Xeon).", "HSE06 single point, 4 runs (160 atoms): 437 to 638 s each on 16 vCPUs (AMD EPYC)."]}